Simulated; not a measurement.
{"formula": "Bi2FePdO6", "space_group": "P2_1/c", "property": "band gap", "method": {"name": "HSE06, without phonons or spin–orbit coupling", "program": "dft", "known_error": "In our tests on 44 magnetic insulators of 3d metals, HSE06 missed the measured gap, mostly an edge of absorption, by 0.7 eV on average, and was usually too wide."}, "notes": ["Spin–orbit coupling, which is left out, may narrow or close this gap.", "In our tests on 266 insulators with bismuth, it took 0.45 eV off the gap in the median, and up to 1.7.", "HSE06's band edges were sought on its k-mesh, at points where the ground state's bands lie at or near their edges, and where its own levels pointed to a narrower gap. So a place that symmetry doesn't fix is usually taken from those bands, and is only rough.", "Coordinates of k are in the reciprocal axes of the conventional cell.", "The remaining notes are on the crystal's structure and ground state.", "r²SCAN+U can choose the wrong magnetic order, or give one to a crystal that really has none."], "caution": "Some of these results are doubtful; see the notes after them.", "values": {"band_gap_eV": 1.62, "gap_type": "indirect", "valence_top_at": "zone-boundary point k = (0.5, 0, 0)", "conduction_bottom_at": "zone-boundary point k = (0.5, 0.5, 0)", "least_direct_gap_eV": 1.8, "least_direct_gap_at": "near k = (0.34, 0.36, −0.78)", "band_gap_with_spin_orbit_eV": null, "sizes_of_the_largest_moments_within_atomic_spheres_μB": {"Fe": 3.94, "Pd": 0.55}}, "structure": {"cell": {"a": 5.44, "b": 5.966, "c": 9.378, "beta": 125.02}, "sites": [["Bi", "4e", 0.2743, 0.0626, 0.7617], ["Fe", "2a", 0, 0, 0], ["Pd", "2d", 0.5, 0, 0.5], ["O", "4e", 0.1447, 0.0401, 0.2508], ["O", "4e", 0.2517, 0.7115, 0.0582], ["O", "4e", 0.3458, 0.1677, 0.0342]], "relaxed_in": "r²SCAN+U (U = 2.5 eV on Fe)", "starting_structure": "a calculated one from the Alexandria database"}, "ground_state": {"method": "r²SCAN+U", "program": "dft", "energy_above_hull_meV_per_atom": 84, "band_gap_eV": 0.45, "band_gap_with_spin_orbit_eV": 0.45, "magnetic_order": "antiferromagnetic"}, "notes_on_the_results": {"notes": ["HSE06 can hold up moments and open a false gap in a compound of a 4d or 5d metal that is really a metal, as many ruthenates and molybdates are.", "HSE06 with spin–orbit coupling isn't set up here for magnets. The change that the coupling makes in r²SCAN+U would leave a gap of 1.62 eV, but what it does to this partly filled shell there needn't hold in HSE06."]}, "run_times": {"this_property": ["HSE06 single point with band energies (20 atoms, 36 k-points, bands at 10 k-points, spin-polarised): 52 s on 16 vCPUs (AMD EPYC)."]}}